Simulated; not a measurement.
{"material": "amorphous Bi₄₆Ga₄₀Te₁₄ oxide", "nominal_atomic_percent": {"Bi": 17.9, "Ga": 15.56, "O": 61.09, "Te": 5.45}, "how_its_cells_were_made": "The learned potential PET-MAD-S 1.6 cooled 6 melts of about 101 atoms (starting temperature 3500 to 4000 K) at 77 to 89 K/ps, with its pressure corrected to DFT's, to 45% of their starting temperature, and then to 300 K in a few ps. VASP, in r²SCAN+rVV10 without spin, then relaxed each glass's atoms and volume at 0 K. Springs kept the hot anions from pairing. So fast a quench leaves more disorder than a real glass has, and the composition may really crystallise or unmix.", "cell": "Number 5 of 6. One cell's values scatter about the glass's.", "atoms_in_the_cell": {"Bi": 18, "Ga": 16, "O": 61, "Te": 5}, "structure": {"method": "A learned potential's quench, last relaxed in r²SCAN+rVV10 by our DFT code.", "cubic_cell_side_angstrom": 11.575, "positions_angstrom": {"Bi": [[6.63, 6.61, 11.38], [10.81, 6.26, 9.04], [10.46, 6.45, 4.08], [7.49, 0.08, 11.01], [8.98, 3.46, 10.62], [4.5, 8.34, 8.12], [2.23, 2.87, 8.94], [4.48, 0.43, 7.88], [7.79, 9.45, 8.07], [1.02, 9.6, 10.49], [4.21, 0.36, 3.53], [8.76, 0.82, 2.9], [6.33, 6.84, 5.18], [1.32, 4.12, 3.11], [5.35, 4.98, 7.95], [0.14, 9.71, 3.63], [4.53, 9.23, 0.28], [2.69, 5.83, 10.66]], "Ga": [[10.62, 0.43, 11.32], [1.72, 10.56, 6.32], [1.91, 1.97, 5.62], [8.33, 4.82, 2.52], [6.42, 9.72, 2.97], [4.36, 3.95, 3.87], [8.71, 9.59, 4.6], [5.75, 3.23, 10.34], [10.82, 5.61, 0.69], [6.51, 2.87, 1.8], [3.35, 8.47, 4.29], [10.25, 11.33, 6.34], [1.42, 7.69, 1.44], [4.07, 6.21, 2.23], [8.16, 1.66, 8.26], [4.15, 1.05, 11.38]], "O": [[1.68, 5.74, 4.77], [0.07, 2.89, 8.18], [5.26, 2.5, 3.14], [0.1, 10.61, 7.16], [7.06, 1.98, 9.96], [10.86, 4.74, 10.58], [4.45, 9.73, 3.52], [1.03, 9.52, 1.03], [10.21, 8.49, 4.77], [8.91, 3.42, 8.52], [8.59, 10.41, 6.27], [6.22, 8.7, 1.42], [9.67, 1.52, 10.3], [11.48, 5.57, 6.91], [4.03, 6.21, 9.0], [5.1, 2.58, 0.34], [2.61, 4.42, 7.14], [8.26, 8.65, 10.46], [7.05, 4.63, 1.14], [6.71, 2.2, 7.21], [5.83, 10.04, 7.78], [2.65, 1.69, 7.28], [0.92, 0.48, 11.34], [3.24, 4.57, 2.39], [1.34, 2.53, 1.5], [10.18, 4.73, 2.16], [4.98, 0.94, 5.58], [2.42, 7.83, 11.25], [8.4, 6.33, 3.58], [4.59, 6.45, 0.51], [6.22, 11.57, 2.98], [2.75, 2.99, 4.34], [1.26, 6.38, 9.08], [0.18, 2.64, 5.42], [4.45, 3.33, 9.05], [2.9, 7.6, 2.64], [5.45, 8.36, 10.2], [6.27, 7.26, 7.53], [5.42, 3.74, 5.47], [8.4, 10.18, 2.85], [10.5, 0.6, 1.57], [6.5, 4.88, 9.9], [1.89, 0.25, 4.98], [7.71, 1.59, 1.08], [4.33, 7.58, 5.55], [8.0, 11.45, 8.82], [1.03, 5.9, 1.0], [3.15, 10.44, 7.41], [5.21, 5.7, 3.56], [10.32, 11.19, 4.5], [1.74, 9.07, 5.06], [10.48, 10.3, 10.67], [11.16, 7.9, 10.68], [3.19, 0.38, 1.21], [5.38, 11.25, 11.1], [6.98, 8.77, 4.54], [7.84, 3.22, 3.24], [9.31, 6.68, 0.38], [11.42, 7.67, 2.59], [3.23, 1.03, 9.81], [9.59, 1.43, 6.89]], "Te": [[1.78, 6.02, 6.63], [1.29, 0.69, 1.62], [9.62, 8.62, 0.14], [10.51, 3.2, 6.78], [6.44, 2.16, 5.32]]}}, "density": {"method": "The volume that VASP's r²SCAN+rVV10 gave after the learned potential's quench.", "known_error": "It was 4% from the measured density (root mean square) in 45 oxide glasses and dense films.", "g_per_cm3": 6.95}, "thermal_conductivity": {"method": "Calculated by the harmonic theory of Allen and Feldman, in r²SCAN+rVV10 without spin, by our plane-wave PAW DFT code. That relaxed the cell's atoms again at its volume, to 0.003 eV/Å, and found its force constants by perturbation theory, at 500 eV and Γ. They were interpolated to 4×4×4 wavevectors, with the long-ranged forces of the Born charges. A mode's diffusivity sums its couplings to the others by the heat flux, and we gave that sum's delta function a Gaussian's standard deviation of 0.88 meV, which is four spacings of the lower half of the modes. The modes have Bose–Einstein statistics, and the structure is frozen at every temperature. Anharmonicity, the long free paths of sound waves, any electrons' heat and a film's interfaces are left out.", "known_error": "It usually reads low, and it failed its check on films. For about 55 bulk oxide glasses at room temperature, it gave a median 0.8 of the measured value, and 0.65 to 1.1 for eight in ten. About a quarter of those were measured as diffusivities, which we multiplied by our own heat capacities. For 19 oxide and nitride films the median was 0.8 too, but that range was 0.5 to 1.6, and it predicted the changes between one laboratory's films no better than assuming none. In–Zn and In–Ga–Zn oxides read 0.45 to 0.75, and no oxide of Hf or Zr could be checked. Other temperatures are nearly unchecked, and the cold values can be much lower still, as Si₃N₄'s was at 100 K.", "at_300_k_w_per_m_k": 0.493, "along_x_y_and_z_at_300_k_w_per_m_k": [0.52, 0.499, 0.461], "by_temperature_w_per_m_k": {"100 K": 0.283, "150 K": 0.365, "200 K": 0.423, "250 K": 0.464, "300 K": 0.493, "400 K": 0.529, "500 K": 0.549, "600 K": 0.561}}, "dielectric_response": {"method": "Perturbation theory in r²SCAN+rVV10 by our DFT code, on a shifted 2×2×2 mesh, with the ions' part from the harmonic modes at Γ. One soft mode can dominate that part in a cell.", "known_error": "These weren't themselves checked against measurements. In 356 oxide cells both constants were a median 2% above those of a method in VASP, whose static constant erred by about 25% against measured oxides. That one was 1.6 to 1.8 times too high for five of nine films with much La or Zr, and only 0.4 to 0.6 of the four highest measured constants, those of Nb₂O₅, SrTa₂O₆, LaLuO₃ and a bismuth borate.", "electronic_dielectric_constant": 4.47, "static_dielectric_constant": 22.1, "mean_born_charges_e": {"Bi": 3.97, "Ga": 3.01, "O": -2.28, "Te": 3.84}}, "run_times": ["r²SCAN+rVV10 relaxation, perturbation theory with a field and Allen–Feldman sums in our DFT code (100 atoms): 854 s on 16 vCPUs (AMD EPYC)."]}